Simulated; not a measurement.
{"formula": "InSn2Te4", "space_group": "I-42d", "property": "optical response and colour of a metal", "method": {"name": "r²SCAN+rVV10", "program": "dft", "known_error": "In our tests on 21 metals, its reflectance near 633 nm missed the measured one by 4 percentage points in the median, but by 19 to 28 in copper, TiN and AuAl₂, and in an earlier test by 38 in VN."}, "notes": ["The spectrum is that of independent particles, without local fields or spin–orbit coupling. The free electrons' damping isn't calculated, but taken as 0.1 eV. The transitions between bands are smeared by 0.1 eV, and their lifetimes, which would smooth peaks and dips, are left out.", "A reflectance is a flat surface's at normal incidence, and the colour is that of its mirror reflection in daylight. They and ε are means over polarisations. The film is free-standing and has that mean ε, and the sunlight is AM1.5G. The sphere is far smaller than the wavelength, and a value for a range is a mean over photon energy. The dip is the lowest clear local minimum from 390 to 750 nm, and its place is only rough.", "The lowest plasmon is taken as the first energy at which ε₁ rises through zero with an ε₂ under 2, or under 5 if that zero is sharp. The strongest peak of energy loss can lie far higher. Over 8 eV ε₁ often grazes zero, so the plasmon can be many eV wide, and another zero could have counted. Its energy hasn't been tested against measurement."], "structure": {"cell": {"a": 10.503, "c": 8.579}, "sites": [["In", "4a", 0, 0, 0], ["Sn", "8d", 0.2652, 0.25, 0.125], ["Te", "16e", 0.0383, 0.2519, 0.8799]], "relaxed_in": "r²SCAN+rVV10", "starting_structure": "a calculated one from the Alexandria database"}, "values": {"unscreened_plasma_energy_of_free_electrons_eV": 2.54, "least_unscreened_plasma_energy_over_polarisations_eV": 2.28, "polarisation_of_plasmon_and_onset": "across c", "lowest_plasmon_eV": 14.58, "interband_onset_eV": null, "reflectance_percent": {"450 nm": 48, "550 nm": 37, "633 nm": 45, "650 nm": 46}, "permittivity_at_633_nm": {"ε1": 5.6, "ε2": 15}, "dip_in_reflectance": {"wavelength_nm": 540, "reflectance_percent": 37}, "interband_ε2": {"0.5 eV": 3.5, "0.75 eV": 2.3, "1 eV": 4.1, "1.25 eV": 11, "1.5 eV": 16, "2 eV": 14, "3 eV": 19, "5 eV": 7.4}, "colour_CIELAB": {"L*": 69, "a*": 7, "b*": -8, "C*": 11}, "sunlight_absorbed_by_an_opaque_piece_percent": 57, "daylight_through_a_10_nm_film_percent": 35, "width_of_hyperbolic_range_eV": 0.0, "absorption_of_a_small_sphere_in_water_um2_per_um3": {"400 to 700 nm": 10, "700 to 1350 nm": 2.9}, "mean_interband_ε2_from_800_to_2500_nm": 6.9}, "ground_state": {"method": "r²SCAN+rVV10", "program": "dft", "energy_above_hull_meV_per_atom": 56, "magnetic_order": "none"}, "notes_on_the_results": {"notes": ["The free electrons' plasma energy is 2.54 eV (2.7 across c and 2.3 along c). The plasmon is given for light polarised across c, where the crystal conducts best. That polarisation's ε₁ first rises through zero at 0.66 eV, but with an ε₂ of 5.1 that is too damped to count as a plasmon. The lowest zero that is sharp, or has little loss, is the plasmon at 14.58 eV. By axis, the lowest plasmons are: none under 8 eV (a zero at 0.66 eV is too damped) across c and 0.61 eV along c.", "Up to 8 eV, the mean ε₂ of the transitions between bands has local peaks of 20 at 1.7 eV and 20 at 3.1 eV. For light polarised across c, the ε₂ of the transitions between bands is already over 1 at 0.3 eV, the lowest energy that is looked at, so no onset is given. A clear window, in which it stays under 1 just above the plasmon, is looked for only where the plasmon lies under 5 eV.", "At 633 nm, depending on the polarisation, it reflects 48% across c and 39% along c, a contrast of 8 points by the unrounded values.", "Between 0.5 and 5 eV, a small sphere of it in water absorbs with its most prominent peak at 0.62 eV, where its cross-section for each volume is 10 μm² per μm³ and ε is −3.6 + 5.9i for the polarisation that absorbs most. By 5 eV that cross-section has risen further, to 70. The sphere's plasmon needs ε₁ near −3.5 and a small ε₂.", "From 3.21 eV to 3.69 eV, ε₁ is negative for one polarisation and positive for another. But to count as hyperbolic it has to be larger in size than ε₂ in both, and no such range is 0.05 eV wide. Within that stretch it comes nearest at 3.49 eV, where ε is −3.0 + 16i across c and 3.1 + 16i along c."]}, "run_times": {"this_property": ["r²SCAN+rVV10 single point with independent-particle optics (14 atoms, 5×5×5 k-mesh, 232 bands, k·p interpolation between the k-points): 2.8 min on 4 vCPUs (AMD EPYC)."]}}